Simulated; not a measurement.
{"formula": "PtHg2", "space_group": "P4/mmm", "property": "orbital make-up of the electronic states", "method": {"name": "r²SCAN, with Löwdin's projections of the states", "program": "our DFT code", "known_error": "In our tests on 61 crystals, our DFT code and VASP agreed within 0.05 eV on a centre and 1 point on a share nine times in ten, but another choice of orbitals often changes a share by 10 to 60% of itself, and typically moves a centre by 0.1 eV, or by 0.3 for an early metal's d and 0.7 for a metal's p."}, "notes": ["Our DFT code projects the states on free atoms' orbitals, made orthogonal by Löwdin's method, and our own script averages over energy, so counts and shares are approximate.", "A shell's centre is the mean energy of the middle 80% of its filled states, over all its element's atoms, and its marks are the means around their 10% and 90% points. Its count includes its share of the bonds, so a formally empty shell has one too.", "Energies are from the Fermi level, and states are counted down to −12 eV, or −17 for Hg 5d. A shell may have gaps between its marks, so its centre is a mean and needn't be a level. Weight in a distant band can pull a mark far out, and the centre too.", "Densities of states are of both spins, and are converged to about 5%, except beside narrow peaks and in dips. Those at the Fermi level are averaged over about 0.1 eV, so beside a steep edge they take in its tail.", "These states are calculated without spin–orbit coupling, which would split Hg 5d and Pt 5d."], "caution": "Some of these results are doubtful; see the notes after them.", "structure": {"cell": {"a": 4.766, "c": 2.951}, "sites": [["Pt", "1a", 0, 0, 0], ["Hg", "2e", 0, 0.5, 0.5]], "relaxed_in": "r²SCAN", "starting_structure": "a measured one from the Crystallography Open Database"}, "values": {"filled_shells": {"Pt 5d": {"electrons_per_atom": 9.3, "centre_eV": -3.13, "lower_mark_eV": -5.9, "upper_mark_eV": -1.7}, "Hg 5d": {"electrons_per_atom": 9.9, "centre_eV": -7.61, "lower_mark_eV": -8.5, "upper_mark_eV": -6.3}}, "states_at_the_fermi_level_per_eV_per_atom": 0.3, "mean_states_per_eV_per_atom_in_ranges_from_the_fermi_level": {"−1.5 to 0 eV": 0.3, "−0.3 to 0 eV": 0.31, "0 to 0.3 eV": 0.31, "0 to 1.5 eV": 0.33}, "shares_at_the_fermi_level_percent": {"Pt 5d": 28, "Hg 5d": 4, "the rest": 68}, "states_at_the_fermi_level_per_eV_per_atom_of_its_element": {"Pt 5d": 0.26, "Hg 5d": 0.016}}, "ground_state": {"method": "r²SCAN", "program": "our DFT code", "energy_above_hull_meV_per_atom": 19, "magnetic_order": "none"}, "notes_on_the_results": {"notes": ["Within 1.5 eV of the Fermi level the density of states, per eV and atom and averaged over about 0.1 eV, is highest (0.51) at the upper end of that range. Within 1.5 eV of the Fermi level it is lowest (0.26) at +1.15 eV.", "The rest of the states lies in shells that aren't named, such as most elements' outer s, or in no orbital, as between the atoms. At the Fermi level it is so large that the named shells are a poor description. Most metals' empty p shells aren't projected on, so their neighbours' counts and shares take in part of that weight."]}, "run_times": {"this_property": ["Our DFT code, r²SCAN single point with density of states (3 atoms, 768 k-points, 4,312-point k-mesh for the density of states): 28 s on 4 vCPUs (AMD EPYC)."]}}